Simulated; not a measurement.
{"formula": "Ba2BiAs2", "space_group": "Cmmm", "property": "plasma frequency and Fermi velocity", "method": {"name": "r²SCAN+rVV10", "program": "The DFT code and BoltzTraP2 26.3.1", "known_error": "In our tests on 28 metals, its plasma frequencies missed the measured ones by 13% in the median and were mostly too high, most of all in the magnets Fe and FeSn, at 1.7 and 2.6 times the measured."}, "notes": ["BoltzTraP2 interpolated the bands from 228 irreducible k-points. The sums over the Fermi surface are at 300 K, without spin–orbit coupling. The plasma frequency is Drude's, unscreened. All electrons are taken to have one mean free path λ, which isn't calculated. Correlations that make electrons heavier are left out."], "caution": "The crystal's structure or ground state is in some doubt; see the notes after the results.", "structure": {"cell": {"a": 4.724, "b": 14.664, "c": 4.604}, "sites": [["Ba", "4i", 0, 0.1285, 0], ["Bi", "2c", 0.5, 0, 0.5], ["As", "4j", 0, 0.2904, 0.5]], "relaxed_in": "r²SCAN+rVV10", "starting_structure": "a calculated one from the Alexandria database"}, "values": {"plasma_frequency_eV": 3.22, "rms_fermi_velocity_1e5_m_per_s": 6.02, "resistivity_times_mean_free_path_1e-16_ohm_m2": 31.3, "lowest_plasma_frequency_eV": 2.76, "highest_plasma_frequency_eV": 3.88, "resistivity_times_mean_free_path_along_best_axis_1e-16_ohm_m2": 24.8, "resistivity_times_mean_free_path_along_worst_axis_1e-16_ohm_m2": 37.3}, "ground_state": {"method": "r²SCAN+rVV10", "program": "dft", "energy_above_hull_meV_per_atom": 57, "magnetic_order": "none"}, "notes_on_the_results": {"notes": ["The plasma frequency is 3.88 eV along a, 2.92 along c and 2.76 along b, with a root mean square of 3.22. On their own k-mesh, these sums have 0.35 states per eV and atom at the Fermi level.", "The resistivity times λ is 24.8 × 10⁻¹⁶ Ω m² along a, 34.9 along c and 37.3 along b, with a harmonic mean of 31.3.", "The remaining notes are on the crystal's structure and ground state.", "Another structure of this formula, one built by analogy with a form of Ba₂BiSb₂, in space group Immm, lies 30 meV per atom below the crystal.", "Spin–orbit coupling takes the ground state's density of states at the Fermi level from 0.35 to 0.24 per eV per atom."]}, "run_times": {"this_property": ["r²SCAN+rVV10 single point with band energies (5 atoms, 270 k-points, bands at 99 k-points): 13 s on 4 vCPUs (Intel Xeon).", "r²SCAN+rVV10 single point with band energies, 2 runs (5 atoms, 270 k-points): 10 s (bands at 228 k-points) and 10 s (bands at 320 k-points) on 16 vCPUs (Intel Xeon).", "BoltzTraP2, band interpolation and Boltzmann transport, 2 runs (5 atoms, 3 bands): 7 s (99 irreducible k-points) and 7 s (228 irreducible k-points) on 4 vCPUs (AMD EPYC).", "Together these used 7.1 vCPU-minutes."]}}